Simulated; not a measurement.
{"formula": "MnSe", "space_group": "P6_3/mmc", "property": "phonon spectrum", "method": {"name": "harmonic phonons by finite displacements in r²SCAN", "program": "The DFT code for the forces and phonopy 4.13 for the interpolation, with our own scripts for the force constants and sums", "known_error": "In our tests of r²SCAN on magnetic insulators, mostly with a U, the highest optical frequency at Γ, without any longitudinal shift, was typically 1% from the measured one and at worst 35% (17 crystals), and the entropy, which lacks the spins' part, up to 22% too low (4)."}, "notes": ["The force constants are from frozen waves at 8 distinct wavevectors, on a superlattice that is at least 12 Å across.", "The LO–TO splitting is from Born charges and ε∞ found by perturbation theory with PBEsol+U, on the crystal as relaxed in PBEsol+U, with a U of 3.9 eV on Mn, so the longitudinal modes and the highest frequency are less sure than the rest.", "The optical frequencies at Γ are without the shift of the longitudinal modes.", "The sums over the modes are given whether or not the crystal survives to each temperature, and leave out anharmonicity, thermal expansion and the spins' part.", "An instability between the calculated wavevectors could be missed, as could a weak one to a uniform strain.", "The Debye temperature is that of a Debye spectrum with the same mean frequency, and can lie far from the usual one, which rests on the sound waves.", "The dispersion's lines are in the reciprocal axes of the conventional cell, and run from Γ up to the wave that doubles the primitive cell. A point with * is interpolated, which is least sure for the lowest branches, and can make a real mode imaginary. At ζ = 0 the longitudinal modes have their shift for that direction.", "The remaining notes are on the crystal's structure and ground state.", "A real form can lie above another if it is made at high pressure or temperature. DFT can also misrank two forms, as r²SCAN puts rutile above anatase, and hcp Co above bcc.", "The competing phase MnSe in space group F-43m has its ions in tetrahedra, and isn't the usual form, which is rock salt.", "r²SCAN can choose the wrong magnetic order, or give one to a crystal that really has none."], "caution": "The crystal's structure or ground state is in some doubt; see the notes after the results.", "values": {"has_imaginary_modes": false, "highest_frequency_cm-1": 229, "optical_frequencies_at_gamma_cm-1": [93, 93, 125, 125, 143, 143, 157, 179, 217], "highest_longitudinal_frequency_at_gamma_cm-1": 229, "frequencies_at_zone_boundary_cm-1": {"A": [58, 58, 58, 58, 120, 120, 138, 138, 138, 138, 223, 223], "M": [68, 84, 110, 112, 116, 117, 122, 159, 170, 176, 180, 211], "L": [88, 88, 105, 105, 122, 122, 142, 142, 172, 172, 189, 189]}, "dispersion_cm-1": {"(ζ, 0, 0)": {"ζ = 0": [0, 0, 0, 93, 93, 125, 125, 143, 157, 179, 217, 221], "ζ = 1/8*": [28, 29, 57, 94, 95, 125, 133, 145, 153, 179, 206, 221], "ζ = 1/4": [51, 55, 98, 102, 106, 122, 142, 143, 151, 177, 189, 219], "ζ = 3/8*": [63, 76, 103, 109, 118, 126, 130, 149, 157, 173, 189, 214], "ζ = 1/2": [68, 84, 110, 112, 116, 117, 122, 159, 170, 176, 180, 211]}, "(ζ, ζ, 0)": {"ζ = 0": [0, 0, 0, 93, 93, 125, 125, 143, 157, 179, 217, 221], "ζ = 1/6*": [62, 67, 98, 105, 114, 123, 137, 140, 165, 175, 189, 209], "ζ = 1/4": [87, 98, 99, 110, 115, 136, 145, 154, 164, 169, 187, 188], "ζ = 1/3*": [101, 101, 102, 110, 137, 137, 148, 148, 171, 171, 174, 179], "ζ = 1/2": [68, 84, 110, 112, 116, 117, 122, 159, 170, 176, 180, 211]}, "(0, 0, ζ)": {"ζ = 0": [0, 0, 0, 93, 93, 125, 125, 143, 143, 179, 217, 229], "ζ = 1/8*": [15, 15, 32, 89, 89, 126, 126, 143, 143, 175, 218, 228], "ζ = 1/4*": [30, 30, 63, 81, 81, 131, 131, 142, 142, 162, 220, 227], "ζ = 3/8*": [44, 44, 70, 70, 93, 135, 135, 141, 141, 143, 221, 225], "ζ = 1/2": [58, 58, 58, 58, 120, 120, 138, 138, 138, 138, 223, 223]}}, "density_of_states": {"bin_width_cm-1": 20, "percent_of_modes": [0, 1, 2, 8, 15, 13, 16, 17, 14, 11, 4, 0]}, "mean_frequency_cm-1": 133, "mean_frequency_by_element_cm-1": {"Mn": 129, "Se": 138}, "debye_temperature_of_the_mean_frequency_K": 256, "widest_gap_cm-1": 0, "zero_point_energy_meV_per_atom": 24.8, "vibrational_free_energy_meV_per_atom": {"50 K": 24, "100 K": 20, "200 K": -3, "298 K": -37, "600 K": -185, "1000 K": -441}, "vibrational_entropy_J_per_K_mol_atoms": {"50 K": 4.1, "100 K": 13.8, "200 K": 28.4, "298 K": 37.8, "600 K": 54.9, "1000 K": 67.6}, "isochoric_heat_capacity_J_per_K_mol_atoms": {"50 K": 9.2, "100 K": 18.3, "200 K": 23.0, "298 K": 24.0, "600 K": 24.7, "1000 K": 24.9}, "isochoric_specific_heat_at_298_K_J_per_g_K": 0.359, "mean_on_site_force_constant_N_per_m": {"Mn": 60, "Se": 96}, "rms_displacement_along_one_axis_at_298_K_Å": {"Mn": 0.112, "Se": 0.089}, "rms_displacement_along_one_axis_at_0_K_Å": {"Mn": 0.052, "Se": 0.042}, "rms_displacement_by_axis_at_298_K_Å": {"Mn": {"c": 0.103, "perpendicular to c": 0.116}, "Se": {"c": 0.092, "perpendicular to c": 0.087}}}, "measured": ["Measured on MnSe (cubic, Fm-3m): Debye temperature 360 K.", "Measured on MnSe (Fm-3m): heat capacity 51 J/(mol K), or 25.5 J/(K·mol of atoms) (298.15 K, evaluated compilation).", "Measured on MnSe (Fm-3m): heat capacity 51 J/(mol K) (298 K).", "Measured on MnSe (Fm-3m): heat capacity 51 J/(mol K) (298.15 K, evaluated compilation).", "Measured on MnSe (Fm-3m): standard entropy 90.8 J/(mol K) (298.15 K, evaluated compilation).", "Measured on MnSe (α (B1), Fm-3m): standard entropy 90.8 J/(mol K) (298 K).", "Measured on MnSe (α): standard entropy 45.4 J/(K·mol of atoms) (298.15 K, heat capacity extrapolated below 54 K, low-temperature calorimetry)."], "structure": {"cell": {"a": 3.812, "c": 6.272}, "sites": [["Mn", "2a", 0, 0, 0], ["Se", "2c", "1/3", "2/3", 0.25]], "relaxed_in": "r²SCAN", "starting_structure": "a calculated one from the Materials Project"}, "ground_state": {"method": "r²SCAN", "program": "dft", "energy_above_hull_meV_per_atom": 14, "magnetic_order": "antiferromagnetic"}, "notes_on_the_results": {"notes": ["The zone's boundary is listed only where a wave doubles the cell. The softest mode there has 55% of its kinetic energy on Mn and 45% on Se, and moves the atoms mostly perpendicular to c. Mn moves furthest.", "The spectrum has no gap wider than 6 cm⁻¹.", "The forces are those of its calculated antiferromagnetic order at 0 K.", "The remaining notes are on the crystal's structure and ground state.", "The crystal lies 14 meV per atom above another structure of this formula, a measured one (COD 1010117) in space group F-43m.", "Without a U, the gap in r²SCAN of a compound with moments on an open d shell can be several times too narrow."]}, "run_times": {"this_property": ["r²SCAN single point, 5 runs (4 atoms, 384 k-points, spin-polarised): 9 to 34 s each on 4 vCPUs (AMD EPYC), summing to 2.1 min.", "r²SCAN single point, 14 runs (spin-polarised): from 17 s (8 atoms, 192 k-points) to 50 s (16 atoms, 96 k-points) on 16 vCPUs (AMD EPYC), summing to 7.3 min.", "PBEsol+U single point, 2 runs (4 atoms, spin-polarised): 5 s (144 k-points) and 7 s (600 k-points) on 4 vCPUs (AMD EPYC).", "PBEsol+U relaxation (4 atoms, 144 k-points, spin-polarised, 5 steps): 9 s on 4 vCPUs (AMD EPYC).", "PBEsol+U single point with band energies, 4 runs (4 atoms, 600 k-points, spin-polarised): from 7 s (bands at 5 k-points) to 10 s (bands at 75 k-points) on 4 vCPUs (AMD EPYC), summing to 35 s.", "PBEsol+U DFPT permittivity and Born charges with their ground state (4 atoms, 245 k-points, 486-point k-mesh for the density and further k-points of its own for the field's response, spin-polarised): 57 s on 4 vCPUs (AMD EPYC).", "phonopy, phonon spectrum and thermal properties from given force constants (4 atoms): 2 s on 4 vCPUs (Intel Xeon).", "phonopy, phonon density of states from given force constants (4 atoms): 1 s on 4 vCPUs (Intel Xeon).", "phonopy, phonon dispersion from given force constants (4 atoms): 1 s on 4 vCPUs (Intel Xeon).", "Together these used 2.2 vCPU-hours."]}}